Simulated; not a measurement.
{"step": "Me-amd* + CH3CH2OH* → HMe-amd* + CH3CH2O*", "abbreviations": {"HMe-amd": "N,N'-dimethylacetamidine, C4H10N2", "Me-amd": "N,N'-dimethylacetamidinate, C4H9N2"}, "face": "Rh(111)", "about": "Part of a network of reactions for the thermal atomic layer deposition of Rh on itself. The slab was cut from the crystal at rev-vdW-DF2's lattice (a = 3.811 Å), and is 6.6 Å thick, with its lowest 50% of atoms held. In rev-vdW-DF2's tests of this slab with Cl, CO and an adatom, a finer k-mesh than the energies' moved an energy of adsorption by up to 0.01 eV (0.6%), a wider cell (where the site was the same) by 0.04 eV (2.1%), and more held layers by 0.06 eV (3.0%), where the percentages are of those energies' mean size. The clean slab has no moment in rev-vdW-DF2, but r²SCAN+rVV10 has a magnetic state that is 3 meV an atom lower, which isn't used.", "method": "Plane-wave PAW DFT in our DFT code. rev-vdW-DF2 made the structures and vibrations, from starts that learned potentials proposed, and r²SCAN+rVV10, optB88-vdW and RPBE are single points on those structures. optB88-vdW is close kin to rev-vdW-DF2, so their agreement shows little, and RPBE has no dispersion, so it binds large fragments too weakly. A star marks what is adsorbed. Each fragment is alone in its cell on a clean face, where a film that grows is crowded and rough. Energies are electronic, with no zero-point energy unless they say so. The slab is Rh64, with its lowest 32 atoms held, in a cell of 1.01 nm² by 25 Å, with a dipole correction. Its k-mesh is 2×2 shifted for structures and 3×3 shifted for energies, which are extrapolated from a Gaussian smearing of 0.2 eV. Each energy had a search for lower electronic states. rev-vdW-DF2's also tested for a magnet, and the other methods have spin only where it found one. Wavenumbers are with the slab held still, so by the reduced mass the stretch of a bond to one of its atoms is too low, by up to about half where that atom is much the lighter. Reactants and products are each at their lowest found, and apart, from runs that aren't among those timed here. Atoms count as bonded within 1.22 times the sum of their covalent radii plus 0.1 Å, and hollows of different stacking aren't told apart.", "search": "The learned potential PET-MAD began 18 scans and 40 guesses with the bonds half made, and refined the lowest, which it also tried at 24 other places. Another learned potential climbed from 32 copies of the lowest tops. DFT tried 4 of the lowest paths, and a lower one may exist. Moves between sites and conformers are taken to be faster than the step. One calculator jumped between all these structures, which is the likely cause of any warning on its trajectory's energy.", "known_errors": ["Against 15 barriers of small molecules on Ru, Rh, Ir and NiAl, derived from measurements (three are those of functionals that match molecular beams, one of them RPBE), the mean absolute error was 0.41 eV (46% of the mean size) in rev-vdW-DF2, 0.50 (55%) in r²SCAN+rVV10, 0.35 (39%) in optB88-vdW and 0.16 (18%) in RPBE. On average rev-vdW-DF2 put the 7 from the gas 0.56 eV (77%) too low, the 5 splittings on the surface 0.29 eV (31%) too low and the 3 recombinations 0.28 eV (22%) too high. In rev-vdW-DF2, 29 differences between them of over 0.2 eV (0.87 on average) were 58% off, and 86% had the right sign. So rev-vdW-DF2 missed our pass mark (0.2 eV and 25%, with differences under 50% off and 85% right in sign). RPBE met it. Trends between faces are barely tested. No measured case had a halogen, a precursor or a large ligand, or was on Mo or a silicide.", "A random 162 steps were searched again on PET-MAD alone, about three times as hard and from another seed. In rev-vdW-DF2 its top was over 0.1 eV lower (about 14% of a typical barrier) in 24, and that much higher in 11. Only 10 of the lower ones were converged saddles that lead to the products, and those were at most 0.5 eV lower.", "As a test of the program alone, VASP made r²SCAN+rVV10 single points on the same structures for 1099 steps of smaller fragments without spin. Its barriers differed from our DFT code's by a mean 0.004 eV (0.6% of their mean size), and by at most 0.03."], "outcome": "The top is a saddle that was converged on DFT's forces, with a negative curvature along its mode. DFT relaxations from its two sides gave the structures before and after it. Those could stop at 0.05 eV/Å, so either may be a shelf and no true minimum.", "top_above_the_reactants_eV": {"rev-vdW-DF2": 0.19, "r²SCAN+rVV10": 0.2, "optB88-vdW": 0.24, "RPBE": 0.76, "range": "0.57 eV, 164% of their mean size (0.05 eV without RPBE)"}, "reaction_energy_eV": {"rev-vdW-DF2": -0.19, "r²SCAN+rVV10": -0.27, "optB88-vdW": -0.12, "RPBE": 0.33, "range": "0.60 eV, 264% of their mean size (0.15 eV without RPBE)", "signs": "differ, but only by RPBE's"}, "rates": {"about": "By transition-state theory, at kT/h over the highest in free energy of the top and the two sides, with no tunnelling, diffusion or count of equivalent paths. Where two fragments meet, a constant is per site, and is to be multiplied by both coverages. The adsorbate's atoms vibrate harmonically on a rigid slab, with imaginary modes and those under 50 cm⁻¹ raised to that, which understates the entropy of what is loosely bound.", "°C": [200, 300, 400], "forward": {"rev-vdW-DF2_zero_point_change_to_the_top_eV": -0.13, "rev-vdW-DF2_prefactor_over_the_top_at_300_°C_per_s": "2.5e+10", "log10_rate_constant_per_s": {"rev-vdW-DF2": [9.8, 9.9, 9.9], "r²SCAN+rVV10": [9.7, 9.8, 9.9], "optB88-vdW": [9.3, 9.4, 9.5], "RPBE": [3.8, 4.9, 5.7], "range": [6.0, 5.0, 4.2], "range_without_RPBE": [0.5, 0.5, 0.4]}}, "backward": {"rev-vdW-DF2_zero_point_change_to_the_top_eV": -0.17, "rev-vdW-DF2_prefactor_over_the_top_at_300_°C_per_s": "3.1e+12", "log10_rate_constant_per_s": {"rev-vdW-DF2": [10.2, 10.6, 10.9], "r²SCAN+rVV10": [9.3, 9.9, 10.3], "optB88-vdW": [10.4, 10.8, 11.1], "RPBE": [9.7, 10.2, 10.6], "range": [1.1, 0.9, 0.8], "range_without_RPBE": [1.1, 0.9, 0.8]}}}, "in_rev-vdW-DF2": {"apart": {"Me-amd*": "N to 1 Rh (×2)", "CH3CH2OH*": "O to 1 Rh", "CH3CH2O*": "O to 3 Rh", "HMe-amd*": "N to 2 Rh; C to 1 Rh; N to 1 Rh"}, "along_the_path": {"before": {"eV_against_the_top_on_the_structures_mesh": -0.03, "parting_O23–H24_Å": 1.04, "forming_N5–H24_Å": 1.65, "bonded": "N to 1 Rh; C to 1 Rh; N to 2 Rh; O to 1 Rh"}, "top": {"eV_against_the_top_on_the_structures_mesh": 0.0, "parting_O23–H24_Å": 1.18, "forming_N5–H24_Å": 1.35, "bonded": "N to 1 Rh; C to 1 Rh; N to 2 Rh; O to 1 Rh"}, "after": {"eV_against_the_top_on_the_structures_mesh": -0.18, "parting_O23–H24_Å": 1.71, "forming_N5–H24_Å": 1.06, "bonded": "N to 1 Rh; C to 1 Rh; N to 2 Rh; O to 1 Rh"}}, "at_the_top": {"bonds_to_the_slab_Å": {"N5–Rh(s)": [2.15], "C6–Rh(s)": [2.1], "N11–Rh(s)": [2.04, 2.13], "O23–Rh(s)": [2.11]}, "own_bonds_Å": {"C1–N5": 1.47, "N5–C6": 1.45, "C6–C7": 1.52, "C6–N11": 1.47, "N11–C12": 1.47, "C16–C20": 1.51, "C20–O23": 1.43, "N5–H24": 1.35, "O23–H24": 1.18}, "bader_charge_e": -0.56, "bader_charges_e": {"C1": 0.31, "N5": -0.97, "C6": 0.53, "C7": 0.02, "N11": -0.9, "C12": 0.31, "C16": 0.02, "C20": 0.49, "O23": -1.04}, "work_function_eV": {"clean": 5.43, "with_it": 4.04}, "d_band_centre_of_the_bonded_atoms_when_clean_eV": -1.77, "largest_move_of_a_slab_atom_Å": 0.18, "wavenumbers_cm-1": "832i 53 94 107 118 145 148 169 177 205 227 242 246 255 274 296 312 327 347 367 424 514 520 587 643 749 779 850 893 990 1007 1029 1032 1063 1067 1069 1081 1116 1117 1134 1177 1255 1329 1339 1348 1354 1372 1384 1399 1406 1409 1414 1416 1424 1431 1435 1437 1507 2812 2856 2881 2894 2895 2899 2938 2967 2972 2974 2992 3009 3014 3029", "structure_Å": "C1 0.00 0.00 2.99; H2 0.05 0.37 4.03; H3 0.46 -1.00 2.94; H4 -1.06 -0.10 2.69; N5 0.74 0.89 2.08; C6 0.24 2.24 1.95; C7 -0.73 2.72 3.02; H8 -1.66 2.13 3.01; H9 -0.28 2.66 4.03; H10 -1.00 3.77 2.81; N11 1.32 3.19 1.65; C12 2.06 3.71 2.82; H13 2.95 4.24 2.47; H14 1.43 4.41 3.40; H15 2.37 2.87 3.47; C16 5.23 -0.23 3.36; H17 5.93 0.21 4.09; H18 5.79 -0.46 2.44; H19 4.83 -1.17 3.76; C20 4.10 0.75 3.07; H21 4.51 1.69 2.64; H22 3.57 1.00 4.00; O23 3.14 0.17 2.17; H24 2.06 0.64 2.22; Rh(s) 0.76 0.05 0.10; Rh(s) -0.63 2.32 0.05; Rh(s) 2.19 2.39 -0.01; Rh(s) 0.77 4.61 0.16; Rh(s) 3.50 0.02 0.10"}}, "run_times": ["a search for a fragment's poses with the learned potential PET-MAD (79 atoms): 257 s on 16 vCPUs (AMD EPYC).", "a search for a step's saddles with the learned potential PET-MAD (88 atoms): 969 s on 16 vCPUs (Intel Xeon).", "rev-vdW-DF2 search for a saddle and its ends in our DFT code, with the learned potential PET-MAD choosing the steps (88 atoms): 1,020 s on 16 vCPUs (Intel Xeon).", "rev-vdW-DF2 relaxation of a slab in our DFT code (64 atoms): 27 s on 16 vCPUs (AMD EPYC).", "rev-vdW-DF2 single point on a slab in our DFT code, with a search for lower electronic states, 3 runs (64 to 88 atoms): 18 to 1,033 s each on 16 vCPUs (AMD EPYC, Intel Xeon).", "r²SCAN+rVV10 single point on a slab in our DFT code, with a search for lower electronic states, 2 runs (64 to 88 atoms): 101 to 237 s each on 16 vCPUs (AMD EPYC, Intel Xeon).", "optB88-vdW single point on a slab in our DFT code, with a search for lower electronic states, 2 runs (64 to 88 atoms): 40 to 77 s each on 16 vCPUs (AMD EPYC, Intel Xeon).", "RPBE single point on a slab in our DFT code, with a search for lower electronic states, 2 runs (64 to 88 atoms): 29 to 45 s each on 16 vCPUs (AMD EPYC).", "searches for saddles and their ends with a learned potential, and not DFT (88 atoms): 9 s on one shared H100.", "rev-vdW-DF2 force constants of an adsorbate by finite differences in our DFT code, 4 runs (88 atoms): 529 to 1,442 s each on 16 vCPUs (AMD EPYC, Intel Xeon)."]}